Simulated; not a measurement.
{"formula": "Bi2S3", "space_group": "Pnma", "property": "point defect", "of": {"defect": "Pb on Bi's site", "site": ["Bi", "4c", 0.0133, 0.25, 0.1743]}, "method": {"name": "DD-RSH-CAM supercell at one k-point, with the atoms held where r²SCAN+rVV10 left them after a search in PBEsol, and corrected for its size", "program": "VASP 6.6.1, with our DFT code for the band gap and the permittivities, and pydefect 0.10.1 for the correction", "known_error": "Four deep acceptors' levels were 0.4 to 1.2 eV deeper than measured."}, "notes": ["Charges from +3 to −1 were calculated, in a supercell of 60 atoms whose images lie 11.1 Å apart. There, at one mean-value k-point, away from Γ, VASP relaxed 15 defect structures with PBEsol, and then, with r²SCAN+rVV10, the best at each charge that the defect held. A relaxation stops, often at its first step in the second functional, once it is predicted to gain under 4 meV more in the first or 8 meV in the second, and that gain is counted. One that runs out of steps may have up to 50 meV left. The size correction (after Kumagai and Oba) uses a static permittivity of 19 to 95 by axis. Of two sites it is on the one that is lowest at a charge of −1, by 0.04 eV in PBEsol. Its other charges were started only there, and on another site its levels may differ.", "Spin–orbit coupling is left out, and could move a level in the 6p shell of Pb by half an eV or more, though hardly one in its 6s shell.", "This Pb has no valence electron left to give once the defect's charge is +1, so at +3 the further holes are on the host's atoms, some of which may have formed a new bond. Only the nearest neighbours are listed, so longer bonds may be left out.", "The remaining notes are on the crystal's structure and ground state.", "Without spin–orbit coupling, the gap in r²SCAN+rVV10 of a compound of Pb, Bi or Po can be far wider than the real one, as it is in PbTe and Bi₂Te₃.", "With spin–orbit coupling a gap in r²SCAN+rVV10 is usually too narrow, so it needn't be nearer the real one than the gap without."], "caution": "The crystal's structure or ground state is in some doubt; see the notes after the results.", "values": {"host_band_gap_eV": 1.93, "stable_charges": [3, 1, -1], "further_charges_may_be_stable": true, "transition_levels": [{"charges": "+3/+1", "above_valence_band_eV": 0.39, "below_conduction_band_eV": 1.54}, {"charges": "+1/-1", "above_valence_band_eV": 0.83, "below_conduction_band_eV": 1.1}]}, "structure": {"cell": {"a": 11.361, "b": 3.987, "c": 11.076}, "sites": [["Bi", "4c", 0.0133, 0.25, 0.1743], ["Bi", "4c", 0.3393, 0.25, 0.9672], ["S", "4c", 0.0491, 0.25, 0.6286], ["S", "4c", 0.2141, 0.25, 0.3067], ["S", "4c", 0.3784, 0.25, 0.5572]], "relaxed_in": "r²SCAN+rVV10", "starting_structure": "a measured one from the Crystallography Open Database"}, "ground_state": {"method": "r²SCAN+rVV10", "program": "our DFT code", "energy_above_hull_meV_per_atom": 0, "magnetic_order": "none"}, "notes_on_the_results": {"notes": ["VASP then ran DD-RSH-CAM on five of the defect's structures and on the perfect cell, with the atoms held. Those are the states that were stable in r²SCAN or might become so, and the hybrid hasn't tested any other charge. The valence-band top is the perfect cell's highest level, moved by r²SCAN's step from its k-point to the true top, and the gap of 1.9 eV is DD-RSH-CAM's by our DFT code. These values leave out spin–orbit coupling, which narrows the ground state's gap by 0.47 eV. DD-RSH-CAM's share of exact exchange falls from 100% at short range to 8% at long range, which is the inverse of the crystal's electronic permittivity, and is half way between at 0.4 Å.", "As the Fermi level rises through the gap, the defect's charge goes from +3 to +1, then −1. (+3/+1) lies 0.39 eV above the valence-band top and 1.54 eV below the conduction-band bottom. It takes more than one electron at once, but there the charge +2 lies 0.09 eV higher, so near that a negative U isn't shown. (+1/−1) lies 0.83 eV above the valence-band top and 1.10 eV below the conduction-band bottom. It takes more than one electron at once (negative U), and there the charge 0 lies 0.51 eV higher.", "Counting from the valence-band top, the study from r²SCAN+rVV10's energies, in HSE06's gap of 2.0 eV, has (+3/+1) at 0.40 eV; (+1/−1) at 0.72 eV. That puts (+3/+1) 1.59 eV and (+1/−1) 1.27 eV below HSE06's conduction-band bottom.", "At a charge of −1, it has 7 S at 2.84 to 3.34 Å, where Bi had 7 S at 2.68 to 3.41 Å. At a charge of +1, it has 7 S at 2.80 to 3.15 Å, where Bi had 6 S at 2.68 to 3.04 Å, and lies 0.4 Å off the site, and 2 S atoms have moved 0.8 to 0.9 Å off their sites. At a charge of +3, it has 5 S at 2.62 to 2.75 Å, where Bi had 6 S at 2.68 to 3.04 Å, and lies 0.7 Å off the site, and one S atom has moved 1.3 Å off its site.", "The remaining notes are on the crystal's structure and ground state.", "Only estimates put some other structures of this formula higher, so one may still be lower. They rest partly on a stored DFT result in ABINIT's r²SCAN, shifted by a fit to the scale of our DFT code's r²SCAN+rVV10, and partly on a structure that a learned potential relaxed, and DFT didn't."]}, "run_times": {"this_property": ["Our DFT code, r²SCAN DFPT permittivity and Born charges with their ground state (20 atoms, 32 k-points, 108-point k-mesh for the density and further k-points of its own for the field's response): 3.1 min on 16 vCPUs (AMD EPYC).", "Our DFT code, RPA@r²SCAN dielectric matrix at one q-point with its ground state (20 atoms, 2 k-points, 2,093 empty bands, 100 eV screening cutoff): 86 s on 16 vCPUs (AMD EPYC).", "Our DFT code, DD-RSH-CAM single point (20 atoms, 24 k-points): 59 s on 32 vCPUs (AMD EPYC).", "Our DFT code, DD-RSH-CAM's screened stand-in single point with band energies (20 atoms, 24 k-points, bands at 5 k-points): 2.9 min on 32 vCPUs (AMD EPYC).", "Our DFT code, r²SCAN single point, 2 runs (20 atoms): 8 s (20 k-points) and 15 s (90 k-points) on 4 vCPUs (AMD EPYC).", "Our DFT code, r²SCAN single point with band energies, 3 runs (20 atoms, 20 k-points): from 5 s (bands at 22 k-points) to 7 s (bands at 44 k-points) on 16 vCPUs (AMD EPYC), summing to 19 s.", "Our DFT code, r²SCAN single point with band energies, 3 runs (20 atoms): from 9 s (20 k-points, bands at 10 k-points) to 18 s (48 k-points, bands at 4 k-points) on 4 vCPUs (AMD EPYC), summing to 36 s.", "Our DFT code, HSE06 single point with band energies (20 atoms, 24 k-points, bands at 5 k-points): 73 s on 32 vCPUs (AMD EPYC).", "Our DFT code, r²SCAN DFPT Γ-point phonons, permittivity and Born charges with their ground state (20 atoms, 32 k-points, 108-point k-mesh for the density and further k-points of its own for the field's response): 1.8 min on 16 vCPUs (AMD EPYC).", "pydefect, finite-size charge corrections, 20 runs: 2 to 4 s each on 4 vCPUs, summing to 49 s.", "Its runs, timed or not, include those on the perfect crystal, and the semilocal search for the defect's structures."]}}